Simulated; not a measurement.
{"formula": "LaCu2Zn4", "space_group": "I4/mmm", "property": "plasma frequency and Fermi velocity", "method": {"name": "r²SCAN", "program": "The DFT code and BoltzTraP2 26.3.1", "known_error": "In our tests on 28 metals, its plasma frequencies missed the measured ones by 13% in the median and were mostly too high, most of all in the magnets Fe and FeSn, at 1.7 and 2.6 times the measured."}, "notes": ["BoltzTraP2 interpolated the bands from 196 irreducible k-points. The sums over the Fermi surface are at 300 K, without spin–orbit coupling. The plasma frequency is Drude's, unscreened. All electrons are taken to have one mean free path λ, which isn't calculated. Correlations that make electrons heavier are left out."], "values": {"plasma_frequency_eV": 4.81, "rms_fermi_velocity_1e5_m_per_s": 6.72, "resistivity_times_mean_free_path_1e-16_ohm_m2": 15.2, "lowest_plasma_frequency_eV": 4.47, "highest_plasma_frequency_eV": 5.43, "resistivity_times_mean_free_path_along_best_axis_1e-16_ohm_m2": 13.0, "resistivity_times_mean_free_path_along_worst_axis_1e-16_ohm_m2": 16.5}, "structure": {"cell": {"a": 6.645, "c": 5.115}, "sites": [["La", "2a", 0, 0, 0], ["Cu", "4d", 0, 0.5, 0.25], ["Zn", "8h", 0.3087, 0.3087, 0]], "relaxed_in": "r²SCAN", "starting_structure": "a calculated one from the Alexandria database"}, "ground_state": {"method": "r²SCAN", "program": "dft", "energy_above_hull_meV_per_atom": 95, "magnetic_order": "none"}, "notes_on_the_results": {"notes": ["The plasma frequency is 4.47 eV in the ab plane and 5.43 along c, with a root mean square of 4.81. On their own k-mesh, these sums have 0.32 states per eV and atom at the Fermi level.", "The resistivity times λ is 16.5 × 10⁻¹⁶ Ω m² in the ab plane and 13.0 along c, with a harmonic mean of 15.2."]}, "run_times": {"this_property": ["r²SCAN single point with band energies, 2 runs (7 atoms, 360 k-points): 11 s (bands at 75 k-points) and 22 s (bands at 196 k-points) on 4 vCPUs (Intel Xeon).", "r²SCAN single point with band energies (7 atoms, 360 k-points, bands at 320 k-points): 12 s on 16 vCPUs (Intel Xeon).", "BoltzTraP2, band interpolation and Boltzmann transport, 2 runs (7 atoms, 3 bands): 7 s (75 irreducible k-points) and 8 s (196 irreducible k-points) on 4 vCPUs (AMD EPYC).", "Together these used 6.4 vCPU-minutes."]}}